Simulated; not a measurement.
{"material": "amorphous Dy₀.₉Al₀.₁O₁.₅ on GaN", "family": "amorphous insulators on GaN and silicon carbide", "design": {"channel": "GaN", "host": "Dy", "guest": "Al", "share": 0.1, "nitrogen": 0}, "what": "one periodic stack of amorphous Dy₀.₉Al₀.₁O₁.₅ and GaN(0001), with two interfaces", "formula": "Al4Dy38Ga120H18N120O72", "method": "Quenched from the melt with the learned potential PET-MAD, and partly relaxed in r²SCAN (our DFT code) with the channel's inner planes held. The barriers use this stack's line-up, HSE06 edges for the channel, and dielectric-dependent PBE0 edges for the vibrating glass. The channel is two mirrored halves, whose backs are capped with hydrogen and face each other across a gap.", "check_against_measurements": {"summary": "Barriers for holes were compared with 18 photoemission values from three groups, mostly of simple oxides on GaN. A change of insulator within one group's values was 0.63 eV off, against 1.03 eV for predicting no change, but among the metal oxides alone it was hardly better than predicting no change. Barriers for electrons failed the same check (1.6 eV off, no better than no change), and oxynitrides, the interface's own dipole and the other properties are unchecked.", "properties": {"barrier for holes": {"bar": "missed, with an error in a change of 0.63 eV, where 0.5 was allowed and predicting no change gives 1.03", "least_change_taken_as_resolved": "0.65 eV"}}, "failed": {"barrier for electrons": "an error in a change of 1.63 eV, against a bar of 0.50 and 1.60 for predicting no change"}}, "known_limit": "Against 12 measured cases on GaN and SiC, ten of this method's conduction edges were within about 0.8 eV, as often high as low. MgO's was about 3 eV too low, and that of an oxide of Al and Ti 1.5 eV too high. So a change in the barrier for electrons between insulators was no better than predicting none. Where our DFT code holds a lanthanide's 4f shell in the core, it uses pslibrary's PAW files with an added f projector. That projector was set by agreement with VASP, so a repeat in VASP isn't wholly independent.", "caveats": ["The learned potential treated Dy as Y. DFT has Dy with its 4f shell in the core, so the edges leave out any 4f levels.", "By our own rule, a cell is partly crystallised if its cations' strongest Bragg peak is over half a perfect crystal's. Glassy ones have 0.15 to 0.4 of it, and some lie between.", "The hybrid's gaps of these glasses can miss those of real films by about 2 eV either way. Silica's is 9.9 eV against a measured 8.9 (Afanas'ev and Stesmans, 2000), and MgO's barriers on GaN are 2.3 eV for holes and 0.1 for electrons, against a measured 1.2 and 2.8 (Supardan and colleagues, 2019)."], "quench_ps": 13.8, "partly_crystallised": false, "strongest_bragg_peak_of_the_cations": 0.465, "barriers_ev": {"electrons": 1.925, "holes": 0.515}, "r2scan_gap_at_one_k_point_ev": 1.632, "largest_force_left_ev_angstrom": 0.112, "structure_from_learned_potential": {"lattice_angstrom": [[9.567, 5.524, 0.0], [-9.567, 5.524, 0.0], [0.0, 0.0, 46.319]], "sites_fractional": [["Ga", 0.0002, 0.5006, 0.6057], ["Ga", 0.1646, 0.8281, 0.6097], ["Ga", 0.9985, 0.9975, 0.6082], ["Ga", 0.1646, 0.3321, 0.607], ["Ga", 0.3358, 0.6696, 0.6035], ["Ga", 0.3305, 0.163, 0.6085], ["Ga", 0.5005, 0.5, 0.597], ["Ga", 0.6631, 0.8283, 0.6037], ["Ga", 0.5011, 0.9948, 0.6093], ["Ga", 0.6666, 0.3283, 0.6075], ["Ga", 0.8354, 0.6611, 0.6058], ["Ga", 0.8318, 0.1652, 0.6069], ["N", 0.167, 0.6679, 0.5916], ["N", 0.3332, 0.9963, 0.595], ["N", 0.1651, 0.1648, 0.5934], ["N", 0.3316, 0.4977, 0.5913], ["N", 0.5012, 0.8353, 0.5905], ["N", 0.4985, 0.33, 0.5929], ["N", 0.6707, 0.6639, 0.5904], ["N", 0.8332, 0.998, 0.5928], ["N", 0.6636, 0.1619, 0.5929], ["N", 0.8299, 0.4934, 0.5919], ["N", 0.0011, 0.8327, 0.5932], ["N", 0.9988, 0.3323, 0.5923], ["Ga", 0.166, 0.6677, 0.5498], ["Ga", 0.3333, 0.9984, 0.5515], ["Ga", 0.1663, 0.1661, 0.5507], ["Ga", 0.3307, 0.4994, 0.5486], ["Ga", 0.5003, 0.8349, 0.5492], ["Ga", 0.4999, 0.3301, 0.5493], ["Ga", 0.6695, 0.6683, 0.5482], ["Ga", 0.8346, 0.0008, 0.5503], ["Ga", 0.666, 0.1651, 0.5506], ["Ga", 0.8328, 0.4987, 0.5499], ["Ga", 0.0013, 0.8341, 0.5507], ["Ga", 0.9994, 0.3331, 0.5502], ["N", 0.0, 0.5, 0.5359], ["N", 0.1667, 0.8333, 0.5359], ["N", 0.0, 0.0, 0.5359], ["N", 0.1667, 0.3333, 0.5359], ["N", 0.3333, 0.6667, 0.5359], ["N", 0.3333, 0.1667, 0.5359], ["N", 0.5, 0.5, 0.5359], ["N", 0.6667, 0.8333, 0.5359], ["N", 0.5, 0.0, 0.5359], ["N", 0.6667, 0.3333, 0.5359], ["N", 0.8333, 0.6667, 0.5359], ["N", 0.8333, 0.1667, 0.5359], ["Ga", 0.0, 0.5, 0.4936], ["Ga", 0.1667, 0.8333, 0.4936], ["Ga", 0.0, 0.0, 0.4936], ["Ga", 0.1667, 0.3333, 0.4936], ["Ga", 0.3333, 0.6667, 0.4936], ["Ga", 0.3333, 0.1667, 0.4936], ["Ga", 0.5, 0.5, 0.4936], ["Ga", 0.6667, 0.8333, 0.4936], ["Ga", 0.5, 0.0, 0.4936], ["Ga", 0.6667, 0.3333, 0.4936], ["Ga", 0.8333, 0.6667, 0.4936], ["Ga", 0.8333, 0.1667, 0.4936], ["N", 0.1667, 0.6667, 0.4798], ["N", 0.3333, 1.0, 0.4798], ["N", 0.1667, 0.1667, 0.4798], ["N", 0.3333, 0.5, 0.4798], ["N", 0.5, 0.8333, 0.4798], ["N", 0.5, 0.3333, 0.4798], ["N", 0.6667, 0.6667, 0.4798], ["N", 0.8333, 1.0, 0.4798], ["N", 0.6667, 0.1667, 0.4798], ["N", 0.8333, 0.5, 0.4798], ["N", 0.0, 0.8333, 0.4798], ["N", 1.0, 0.3333, 0.4798], ["Ga", 0.1667, 0.6667, 0.4375], ["Ga", 0.3333, 1.0, 0.4375], ["Ga", 0.1667, 0.1667, 0.4375], ["Ga", 0.3333, 0.5, 0.4375], ["Ga", 0.5, 0.8333, 0.4375], ["Ga", 0.5, 0.3333, 0.4375], ["Ga", 0.6667, 0.6667, 0.4375], ["Ga", 0.8333, 1.0, 0.4375], ["Ga", 0.6667, 0.1667, 0.4375], ["Ga", 0.8333, 0.5, 0.4375], ["Ga", 0.0, 0.8333, 0.4375], ["Ga", 1.0, 0.3333, 0.4375], ["N", 0.0, 0.5, 0.4237], ["N", 0.1667, 0.8333, 0.4237], ["N", 0.0, 0.0, 0.4237], ["N", 0.1667, 0.3333, 0.4237], ["N", 0.3333, 0.6667, 0.4237], ["N", 0.3333, 0.1667, 0.4237], ["N", 0.5, 0.5, 0.4237], ["N", 0.6667, 0.8333, 0.4237], ["N", 0.5, 0.0, 0.4237], ["N", 0.6667, 0.3333, 0.4237], ["N", 0.8333, 0.6667, 0.4237], ["N", 0.8333, 0.1667, 0.4237], ["Ga", 0.0, 0.5, 0.3815], ["Ga", 0.1667, 0.8333, 0.3815], ["Ga", 0.0, 0.0, 0.3815], ["Ga", 0.1667, 0.3333, 0.3815], ["Ga", 0.3333, 0.6667, 0.3815], ["Ga", 0.3333, 0.1667, 0.3815], ["Ga", 0.5, 0.5, 0.3815], ["Ga", 0.6667, 0.8333, 0.3815], ["Ga", 0.5, 0.0, 0.3815], ["Ga", 0.6667, 0.3333, 0.3815], ["Ga", 0.8333, 0.6667, 0.3815], ["Ga", 0.8333, 0.1667, 0.3815], ["N", 0.1667, 0.6667, 0.3676], ["N", 0.3333, 1.0, 0.3676], ["N", 0.1667, 0.1667, 0.3676], ["N", 0.3333, 0.5, 0.3676], ["N", 0.5, 0.8333, 0.3676], ["N", 0.5, 0.3333, 0.3676], ["N", 0.6667, 0.6667, 0.3676], ["N", 0.8333, 1.0, 0.3676], ["N", 0.6667, 0.1667, 0.3676], ["N", 0.8333, 0.5, 0.3676], ["N", 0.0, 0.8333, 0.3676], ["N", 1.0, 0.3333, 0.3676], ["H", 0.3333, 1.0, 0.3456], ["H", 0.1667, 0.1667, 0.3456], ["H", 0.3333, 0.5, 0.3456], ["H", 0.5, 0.8333, 0.3456], ["H", 0.6667, 0.6667, 0.3456], ["H", 0.6667, 0.1667, 0.3456], ["H", 0.8333, 0.5, 0.3456], ["H", 0.0, 0.8333, 0.3456], ["H", 1.0, 0.3333, 0.3456], ["Ga", 0.0018, 0.5077, 0.9975], ["Ga", 0.1793, 0.8427, 0.998], ["Ga", 0.9964, 0.998, 0.996], ["Ga", 0.1656, 0.338, 0.0062], ["Ga", 0.3318, 0.6687, 0.9996], ["Ga", 0.3367, 0.1774, 0.0013], ["Ga", 0.5035, 0.5058, 0.9964], ["Ga", 0.668, 0.8429, 0.999], ["Ga", 0.5021, 0.9992, 0.01], ["Ga", 0.66, 0.3305, 0.9982], ["Ga", 0.8343, 0.6685, 0.0065], ["Ga", 0.8324, 0.1633, 0.9975], ["N", 0.1659, 0.671, 0.0138], ["N", 0.338, 0.0094, 0.0153], ["N", 0.1617, 0.1667, 0.0133], ["N", 0.3361, 0.5021, 0.0136], ["N", 0.4985, 0.8308, 0.016], ["N", 0.5028, 0.3432, 0.0144], ["N", 0.6687, 0.6741, 0.0131], ["N", 0.8375, 0.0029, 0.0136], ["N", 0.6706, 0.169, 0.0142], ["N", 0.8298, 0.4976, 0.013], ["N", 0.0059, 0.8364, 0.0121], ["N", 0.9966, 0.3366, 0.0126], ["Ga", 0.1665, 0.6672, 0.0555], ["Ga", 0.3318, 0.0007, 0.0574], ["Ga", 0.1653, 0.1652, 0.0563], ["Ga", 0.3357, 0.5015, 0.0562], ["Ga", 0.4999, 0.8307, 0.0576], ["Ga", 0.501, 0.3355, 0.0558], ["Ga", 0.665, 0.6672, 0.0561], ["Ga", 0.8343, 0.0005, 0.0553], ["Ga", 0.6698, 0.1695, 0.0568], ["Ga", 0.833, 0.4981, 0.0561], ["Ga", 0.0027, 0.8357, 0.0558], ["Ga", 0.998, 0.3337, 0.0559], ["N", 0.0, 0.5, 0.0699], ["N", 0.1667, 0.8333, 0.0699], ["N", 0.0, 0.0, 0.0699], ["N", 0.1667, 0.3333, 0.0699], ["N", 0.3333, 0.6667, 0.0699], ["N", 0.3333, 0.1667, 0.0699], ["N", 0.5, 0.5, 0.0699], ["N", 0.6667, 0.8333, 0.0699], ["N", 0.5, 0.0, 0.0699], ["N", 0.6667, 0.3333, 0.0699], ["N", 0.8333, 0.6667, 0.0699], ["N", 0.8333, 0.1667, 0.0699], ["Ga", 0.0, 0.5, 0.1121], ["Ga", 0.1667, 0.8333, 0.1121], ["Ga", 0.0, 0.0, 0.1121], ["Ga", 0.1667, 0.3333, 0.1121], ["Ga", 0.3333, 0.6667, 0.1121], ["Ga", 0.3333, 0.1667, 0.1121], ["Ga", 0.5, 0.5, 0.1121], ["Ga", 0.6667, 0.8333, 0.1121], ["Ga", 0.5, 0.0, 0.1121], ["Ga", 0.6667, 0.3333, 0.1121], ["Ga", 0.8333, 0.6667, 0.1121], ["Ga", 0.8333, 0.1667, 0.1121], ["N", 0.1667, 0.6667, 0.126], ["N", 0.3333, 1.0, 0.126], ["N", 0.1667, 0.1667, 0.126], ["N", 0.3333, 0.5, 0.126], ["N", 0.5, 0.8333, 0.126], ["N", 0.5, 0.3333, 0.126], ["N", 0.6667, 0.6667, 0.126], ["N", 0.8333, 1.0, 0.126], ["N", 0.6667, 0.1667, 0.126], ["N", 0.8333, 0.5, 0.126], ["N", 0.0, 0.8333, 0.126], ["N", 1.0, 0.3333, 0.126], ["Ga", 0.1667, 0.6667, 0.1682], ["Ga", 0.3333, 1.0, 0.1682], ["Ga", 0.1667, 0.1667, 0.1682], ["Ga", 0.3333, 0.5, 0.1682], ["Ga", 0.5, 0.8333, 0.1682], ["Ga", 0.5, 0.3333, 0.1682], ["Ga", 0.6667, 0.6667, 0.1682], ["Ga", 0.8333, 1.0, 0.1682], ["Ga", 0.6667, 0.1667, 0.1682], ["Ga", 0.8333, 0.5, 0.1682], ["Ga", 0.0, 0.8333, 0.1682], ["Ga", 1.0, 0.3333, 0.1682], ["N", 0.0, 0.5, 0.182], ["N", 0.1667, 0.8333, 0.182], ["N", 0.0, 0.0, 0.182], ["N", 0.1667, 0.3333, 0.182], ["N", 0.3333, 0.6667, 0.182], ["N", 0.3333, 0.1667, 0.182], ["N", 0.5, 0.5, 0.182], ["N", 0.6667, 0.8333, 0.182], ["N", 0.5, 0.0, 0.182], ["N", 0.6667, 0.3333, 0.182], ["N", 0.8333, 0.6667, 0.182], ["N", 0.8333, 0.1667, 0.182], ["Ga", 0.0, 0.5, 0.2243], ["Ga", 0.1667, 0.8333, 0.2243], ["Ga", 0.0, 0.0, 0.2243], ["Ga", 0.1667, 0.3333, 0.2243], ["Ga", 0.3333, 0.6667, 0.2243], ["Ga", 0.3333, 0.1667, 0.2243], ["Ga", 0.5, 0.5, 0.2243], ["Ga", 0.6667, 0.8333, 0.2243], ["Ga", 0.5, 0.0, 0.2243], ["Ga", 0.6667, 0.3333, 0.2243], ["Ga", 0.8333, 0.6667, 0.2243], ["Ga", 0.8333, 0.1667, 0.2243], ["N", 0.1667, 0.6667, 0.2381], ["N", 0.3333, 1.0, 0.2381], ["N", 0.1667, 0.1667, 0.2381], ["N", 0.3333, 0.5, 0.2381], ["N", 0.5, 0.8333, 0.2381], ["N", 0.5, 0.3333, 0.2381], ["N", 0.6667, 0.6667, 0.2381], ["N", 0.8333, 1.0, 0.2381], ["N", 0.6667, 0.1667, 0.2381], ["N", 0.8333, 0.5, 0.2381], ["N", 0.0, 0.8333, 0.2381], ["N", 1.0, 0.3333, 0.2381], ["H", 0.3333, 1.0, 0.2601], ["H", 0.1667, 0.1667, 0.2601], ["H", 0.3333, 0.5, 0.2601], ["H", 0.5, 0.8333, 0.2601], ["H", 0.6667, 0.6667, 0.2601], ["H", 0.6667, 0.1667, 0.2601], ["H", 0.8333, 0.5, 0.2601], ["H", 0.0, 0.8333, 0.2601], ["H", 1.0, 0.3333, 0.2601], ["O", 0.1267, 0.3607, 0.9341], ["Dy", 0.0153, 0.8934, 0.742], ["Dy", 0.6914, 0.7657, 0.7871], ["O", 0.2461, 0.8831, 0.961], ["Dy", 0.5783, 0.4131, 0.9243], ["O", 0.99, 0.9959, 0.6492], ["Dy", 0.9188, 0.8527, 0.9143], ["O", 0.4029, 0.4603, 0.7419], ["O", 0.1763, 0.0987, 0.7662], ["O", 0.1148, 0.0735, 0.8986], ["O", 0.6515, 0.881, 0.962], ["O", 0.0445, 0.0615, 0.7075], ["O", 0.4635, 0.1783, 0.9052], ["Al", 0.5058, 0.8088, 0.6623], ["Dy", 0.5094, 0.7109, 0.9314], ["O", 0.6216, 0.9799, 0.8466], ["O", 0.3321, 0.1706, 0.648], ["O", 0.7179, 0.8675, 0.9108], ["Dy", 0.0138, 0.4195, 0.8396], ["O", 0.4879, 0.0256, 0.7945], ["O", 0.4845, 0.7092, 0.8154], ["Dy", 0.3934, 0.86, 0.8266], ["O", 0.6827, 0.6454, 0.8319], ["Dy", 0.915, 0.3382, 0.9274], ["O", 0.8488, 0.1431, 0.9008], ["O", 0.6437, 0.3059, 0.647], ["O", 0.6463, 0.8662, 0.6914], ["O", 0.5812, 0.0193, 0.9212], ["O", 0.9213, 0.8884, 0.794], ["Dy", 0.7118, 0.457, 0.8156], ["O", 0.8413, 0.1885, 0.7096], ["O", 0.0334, 0.4787, 0.8873], ["Dy", 0.6604, 0.8053, 0.8632], ["O", 0.4878, 0.3297, 0.8401], ["O", 0.7454, 0.3606, 0.9047], ["O", 0.7621, 0.807, 0.7383], ["O", 0.3779, 0.7011, 0.6951], ["Dy", 0.3094, 0.5644, 0.7803], ["O", 0.3469, 0.2174, 0.7041], ["Al", 0.7354, 0.0171, 0.9311], ["O", 0.7474, 0.6204, 0.9084], ["O", 0.016, 0.536, 0.6445], ["Al", 0.9855, 0.6597, 0.6656], ["O", 0.1467, 0.0885, 0.8331], ["O", 0.3583, 0.4096, 0.7974], ["O", 0.9431, 0.6814, 0.7544], ["O", 0.3354, 0.1865, 0.9627], ["O", 0.9301, 0.6106, 0.8344], ["O", 0.8401, 0.6544, 0.6454], ["Dy", 0.7137, 0.9892, 0.7332], ["O", 0.7885, 0.0359, 0.7782], ["Dy", 0.9898, 0.3945, 0.7352], ["Dy", 0.3348, 0.104, 0.8055], ["Dy", 0.3221, 0.1778, 0.8723], ["O", 0.038, 0.7487, 0.9048], ["Dy", 0.4418, 0.5008, 0.8398], ["O", 0.1888, 0.5898, 0.8155], ["Dy", 0.8034, 0.5639, 0.7201], ["O", 0.8284, 0.1578, 0.9584], ["O", 0.1419, 0.8169, 0.6506], ["O", 0.3358, 0.6723, 0.9616], ["O", 0.3289, 0.7025, 0.9065], ["O", 0.6211, 0.2895, 0.9606], ["Dy", 0.9952, 0.1833, 0.6742], ["O", 0.6334, 0.3162, 0.7075], ["O", 0.1274, 0.3714, 0.7042], ["O", 0.9964, 0.5245, 0.9588], ["Dy", 0.1817, 0.0046, 0.6781], ["Dy", 0.4542, 0.1502, 0.7335], ["O", 0.9984, 0.9911, 0.9569], ["Dy", 0.5123, 0.355, 0.6738], ["Dy", 0.7158, 0.1403, 0.8089], ["Dy", 0.2054, 0.2583, 0.7318], ["O", 0.954, 0.7668, 0.6951], ["O", 0.6398, 0.5765, 0.692], ["Dy", 0.0059, 0.8508, 0.8321], ["O", 0.392, 0.0389, 0.851], ["O", 0.6296, 0.7787, 0.6415], ["Dy", 0.7984, 0.8023, 0.6711], ["O", 0.3522, 0.6799, 0.6424], ["O", 0.1832, 0.3614, 0.8569], ["Dy", 0.9944, 0.1305, 0.8681], ["O", 0.0922, 0.3165, 0.7646], ["O", 0.2401, 0.9389, 0.7224], ["O", 0.9295, 0.1953, 0.8285], ["O", 0.1727, 0.6129, 0.7528], ["Dy", 0.1816, 0.5341, 0.6701], ["O", 0.7527, 0.3069, 0.8427], ["O", 0.4848, 0.6187, 0.8814], ["Dy", 0.2506, 0.482, 0.896], ["Dy", 0.1804, 0.1998, 0.9366], ["Dy", 0.6222, 0.1488, 0.8793], ["Dy", 0.335, 0.8067, 0.7295], ["Dy", 0.5363, 0.6606, 0.7189], ["O", 0.4887, 0.7604, 0.7551], ["Dy", 0.1726, 0.6987, 0.9327], ["O", 0.5286, 0.5374, 0.9579], ["O", 0.3563, 0.3479, 0.9063], ["O", 0.1606, 0.3493, 0.6465], ["Dy", 0.0479, 0.6386, 0.7885], ["Dy", 0.448, 0.0771, 0.9441], ["O", 0.5193, 0.9718, 0.6497], ["Al", 0.4774, 0.418, 0.7713], ["O", 0.5355, 0.0175, 0.7204], ["O", 0.8907, 0.8968, 0.8655], ["O", 0.9759, 0.5412, 0.6985], ["O", 0.1899, 0.8592, 0.8075], ["Dy", 0.8771, 0.5606, 0.8832], ["O", 0.6503, 0.5514, 0.7748], ["O", 0.4886, 0.2663, 0.7738], ["Dy", 0.0218, 0.1289, 0.7937], ["O", 0.8304, 0.169, 0.6468], ["O", 0.8699, 0.4083, 0.7876], ["Dy", 0.673, 0.1623, 0.6766]]}, "structure_after_r2scan": {"lattice_angstrom": [[9.567, 5.524, 0.0], [-9.567, 5.524, 0.0], [0.0, 0.0, 46.319]], "sites_fractional": [["Ga", 0.0007, 0.501, 0.6059], ["Ga", 0.165, 0.828, 0.6097], ["Ga", 0.999, 0.9973, 0.6084], ["Ga", 0.1643, 0.3325, 0.6071], ["Ga", 0.3361, 0.6691, 0.604], ["Ga", 0.3313, 0.1637, 0.6085], ["Ga", 0.5011, 0.5005, 0.5975], ["Ga", 0.6639, 0.8279, 0.6042], ["Ga", 0.5018, 0.9941, 0.6094], ["Ga", 0.667, 0.3275, 0.6078], ["Ga", 0.8363, 0.6617, 0.6061], ["Ga", 0.8322, 0.165, 0.6072], ["N", 0.168, 0.668, 0.5917], ["N", 0.3342, 0.9964, 0.5949], ["N", 0.1654, 0.1651, 0.5934], ["N", 0.3319, 0.4975, 0.5914], ["N", 0.5019, 0.8343, 0.5907], ["N", 0.4997, 0.3305, 0.5928], ["N", 0.6716, 0.6641, 0.5906], ["N", 0.8337, 0.9978, 0.5929], ["N", 0.664, 0.1613, 0.593], ["N", 0.8304, 0.4936, 0.5921], ["N", 0.002, 0.8329, 0.5931], ["N", 0.9985, 0.3324, 0.5923], ["Ga", 0.1662, 0.6678, 0.55], ["Ga", 0.3334, 0.9983, 0.5517], ["Ga", 0.1661, 0.1661, 0.5509], ["Ga", 0.3307, 0.4994, 0.5489], ["Ga", 0.5003, 0.8349, 0.5495], ["Ga", 0.5, 0.3303, 0.5497], ["Ga", 0.6697, 0.6684, 0.5485], ["Ga", 0.8345, 0.0008, 0.5505], ["Ga", 0.666, 0.1651, 0.5508], ["Ga", 0.8328, 0.4988, 0.5502], ["Ga", 0.0014, 0.8343, 0.5508], ["Ga", 0.9993, 0.3332, 0.5503], ["N", 0.0, 0.5, 0.5359], ["N", 0.1667, 0.8333, 0.5359], ["N", 0.0, 0.0, 0.5359], ["N", 0.1667, 0.3333, 0.5359], ["N", 0.3333, 0.6667, 0.5359], ["N", 0.3333, 0.1667, 0.5359], ["N", 0.5, 0.5, 0.5359], ["N", 0.6667, 0.8333, 0.5359], ["N", 0.5, 0.0, 0.5359], ["N", 0.6667, 0.3333, 0.5359], ["N", 0.8333, 0.6667, 0.5359], ["N", 0.8333, 0.1667, 0.5359], ["Ga", 0.0, 0.5, 0.4936], ["Ga", 0.1667, 0.8333, 0.4936], ["Ga", 0.0, 0.0, 0.4936], ["Ga", 0.1667, 0.3333, 0.4936], ["Ga", 0.3333, 0.6667, 0.4936], ["Ga", 0.3333, 0.1667, 0.4936], ["Ga", 0.5, 0.5, 0.4936], ["Ga", 0.6667, 0.8333, 0.4936], ["Ga", 0.5, 0.0, 0.4936], ["Ga", 0.6667, 0.3333, 0.4936], ["Ga", 0.8333, 0.6667, 0.4936], ["Ga", 0.8333, 0.1667, 0.4936], ["N", 0.1667, 0.6667, 0.4798], ["N", 0.3333, 1.0, 0.4798], ["N", 0.1667, 0.1667, 0.4798], ["N", 0.3333, 0.5, 0.4798], ["N", 0.5, 0.8333, 0.4798], ["N", 0.5, 0.3333, 0.4798], ["N", 0.6667, 0.6667, 0.4798], ["N", 0.8333, 1.0, 0.4798], ["N", 0.6667, 0.1667, 0.4798], ["N", 0.8333, 0.5, 0.4798], ["N", 0.0, 0.8333, 0.4798], ["N", 1.0, 0.3333, 0.4798], ["Ga", 0.1667, 0.6667, 0.4375], ["Ga", 0.3333, 1.0, 0.4375], ["Ga", 0.1667, 0.1667, 0.4375], ["Ga", 0.3333, 0.5, 0.4375], ["Ga", 0.5, 0.8333, 0.4375], ["Ga", 0.5, 0.3333, 0.4375], ["Ga", 0.6667, 0.6667, 0.4375], ["Ga", 0.8333, 1.0, 0.4375], ["Ga", 0.6667, 0.1667, 0.4375], ["Ga", 0.8333, 0.5, 0.4375], ["Ga", 0.0, 0.8333, 0.4375], ["Ga", 1.0, 0.3333, 0.4375], ["N", 0.0, 0.5, 0.4237], ["N", 0.1667, 0.8333, 0.4237], ["N", 0.0, 0.0, 0.4237], ["N", 0.1667, 0.3333, 0.4237], ["N", 0.3333, 0.6667, 0.4237], ["N", 0.3333, 0.1667, 0.4237], ["N", 0.5, 0.5, 0.4237], ["N", 0.6667, 0.8333, 0.4237], ["N", 0.5, 0.0, 0.4237], ["N", 0.6667, 0.3333, 0.4237], ["N", 0.8333, 0.6667, 0.4237], ["N", 0.8333, 0.1667, 0.4237], ["Ga", 0.0, 0.5, 0.3815], ["Ga", 0.1667, 0.8333, 0.3815], ["Ga", 0.0, 0.0, 0.3815], ["Ga", 0.1667, 0.3333, 0.3815], ["Ga", 0.3333, 0.6667, 0.3815], ["Ga", 0.3333, 0.1667, 0.3815], ["Ga", 0.5, 0.5, 0.3815], ["Ga", 0.6667, 0.8333, 0.3815], ["Ga", 0.5, 0.0, 0.3815], ["Ga", 0.6667, 0.3333, 0.3815], ["Ga", 0.8333, 0.6667, 0.3815], ["Ga", 0.8333, 0.1667, 0.3815], ["N", 0.1667, 0.6667, 0.3676], ["N", 0.3333, 1.0, 0.3676], ["N", 0.1667, 0.1667, 0.3676], ["N", 0.3333, 0.5, 0.3676], ["N", 0.5, 0.8333, 0.3676], ["N", 0.5, 0.3333, 0.3676], ["N", 0.6667, 0.6667, 0.3676], ["N", 0.8333, 1.0, 0.3676], ["N", 0.6667, 0.1667, 0.3676], ["N", 0.8333, 0.5, 0.3676], ["N", 0.0, 0.8333, 0.3676], ["N", 1.0, 0.3333, 0.3676], ["H", 0.3333, 1.0, 0.3456], ["H", 0.1667, 0.1667, 0.3456], ["H", 0.3333, 0.5, 0.3456], ["H", 0.5, 0.8333, 0.3456], ["H", 0.6667, 0.6667, 0.3456], ["H", 0.6667, 0.1667, 0.3456], ["H", 0.8333, 0.5, 0.3456], ["H", 0.0, 0.8333, 0.3456], ["H", 1.0, 0.3333, 0.3456], ["Ga", 0.0011, 0.5073, 0.9965], ["Ga", 0.1781, 0.8411, 0.9969], ["Ga", 0.9935, 0.9949, 0.9955], ["Ga", 0.1646, 0.3385, 0.0035], ["Ga", 0.3312, 0.6686, 0.9983], ["Ga", 0.3358, 0.1771, 0.0004], ["Ga", 0.5018, 0.5045, 0.9957], ["Ga", 0.6675, 0.8418, 0.9982], ["Ga", 0.5016, 0.9992, 0.0101], ["Ga", 0.6595, 0.3301, 0.9978], ["Ga", 0.8334, 0.6679, 0.0058], ["Ga", 0.8313, 0.1625, 0.9973], ["N", 0.1656, 0.6704, 0.0132], ["N", 0.3365, 0.0081, 0.0147], ["N", 0.1605, 0.1667, 0.0123], ["N", 0.3348, 0.5018, 0.013], ["N", 0.4985, 0.8308, 0.0153], ["N", 0.5018, 0.3422, 0.014], ["N", 0.6673, 0.6727, 0.0128], ["N", 0.836, 0.0017, 0.0135], ["N", 0.6699, 0.169, 0.0142], ["N", 0.8297, 0.4976, 0.0126], ["N", 0.0056, 0.8354, 0.0121], ["N", 0.9961, 0.3365, 0.0121], ["Ga", 0.1664, 0.6671, 0.0549], ["Ga", 0.3313, 0.0007, 0.0569], ["Ga", 0.1649, 0.1658, 0.0555], ["Ga", 0.3348, 0.5008, 0.0555], ["Ga", 0.4997, 0.8301, 0.0571], ["Ga", 0.5008, 0.3355, 0.0554], ["Ga", 0.6648, 0.6671, 0.0556], ["Ga", 0.8341, 0.0003, 0.055], ["Ga", 0.67, 0.1697, 0.0566], ["Ga", 0.8331, 0.4982, 0.0556], ["Ga", 0.0026, 0.8355, 0.0554], ["Ga", 0.9985, 0.3339, 0.0553], ["N", 0.0, 0.5, 0.0699], ["N", 0.1667, 0.8333, 0.0699], ["N", 0.0, 0.0, 0.0699], ["N", 0.1667, 0.3333, 0.0699], ["N", 0.3333, 0.6667, 0.0699], ["N", 0.3333, 0.1667, 0.0699], ["N", 0.5, 0.5, 0.0699], ["N", 0.6667, 0.8333, 0.0699], ["N", 0.5, 0.0, 0.0699], ["N", 0.6667, 0.3333, 0.0699], ["N", 0.8333, 0.6667, 0.0699], ["N", 0.8333, 0.1667, 0.0699], ["Ga", 0.0, 0.5, 0.1121], ["Ga", 0.1667, 0.8333, 0.1121], ["Ga", 0.0, 0.0, 0.1121], ["Ga", 0.1667, 0.3333, 0.1121], ["Ga", 0.3333, 0.6667, 0.1121], ["Ga", 0.3333, 0.1667, 0.1121], ["Ga", 0.5, 0.5, 0.1121], ["Ga", 0.6667, 0.8333, 0.1121], ["Ga", 0.5, 0.0, 0.1121], ["Ga", 0.6667, 0.3333, 0.1121], ["Ga", 0.8333, 0.6667, 0.1121], ["Ga", 0.8333, 0.1667, 0.1121], ["N", 0.1667, 0.6667, 0.126], ["N", 0.3333, 1.0, 0.126], ["N", 0.1667, 0.1667, 0.126], ["N", 0.3333, 0.5, 0.126], ["N", 0.5, 0.8333, 0.126], ["N", 0.5, 0.3333, 0.126], ["N", 0.6667, 0.6667, 0.126], ["N", 0.8333, 1.0, 0.126], ["N", 0.6667, 0.1667, 0.126], ["N", 0.8333, 0.5, 0.126], ["N", 0.0, 0.8333, 0.126], ["N", 1.0, 0.3333, 0.126], ["Ga", 0.1667, 0.6667, 0.1682], ["Ga", 0.3333, 1.0, 0.1682], ["Ga", 0.1667, 0.1667, 0.1682], ["Ga", 0.3333, 0.5, 0.1682], ["Ga", 0.5, 0.8333, 0.1682], ["Ga", 0.5, 0.3333, 0.1682], ["Ga", 0.6667, 0.6667, 0.1682], ["Ga", 0.8333, 1.0, 0.1682], ["Ga", 0.6667, 0.1667, 0.1682], ["Ga", 0.8333, 0.5, 0.1682], ["Ga", 0.0, 0.8333, 0.1682], ["Ga", 1.0, 0.3333, 0.1682], ["N", 0.0, 0.5, 0.182], ["N", 0.1667, 0.8333, 0.182], ["N", 0.0, 0.0, 0.182], ["N", 0.1667, 0.3333, 0.182], ["N", 0.3333, 0.6667, 0.182], ["N", 0.3333, 0.1667, 0.182], ["N", 0.5, 0.5, 0.182], ["N", 0.6667, 0.8333, 0.182], ["N", 0.5, 0.0, 0.182], ["N", 0.6667, 0.3333, 0.182], ["N", 0.8333, 0.6667, 0.182], ["N", 0.8333, 0.1667, 0.182], ["Ga", 0.0, 0.5, 0.2243], ["Ga", 0.1667, 0.8333, 0.2243], ["Ga", 0.0, 0.0, 0.2243], ["Ga", 0.1667, 0.3333, 0.2243], ["Ga", 0.3333, 0.6667, 0.2243], ["Ga", 0.3333, 0.1667, 0.2243], ["Ga", 0.5, 0.5, 0.2243], ["Ga", 0.6667, 0.8333, 0.2243], ["Ga", 0.5, 0.0, 0.2243], ["Ga", 0.6667, 0.3333, 0.2243], ["Ga", 0.8333, 0.6667, 0.2243], ["Ga", 0.8333, 0.1667, 0.2243], ["N", 0.1667, 0.6667, 0.2381], ["N", 0.3333, 1.0, 0.2381], ["N", 0.1667, 0.1667, 0.2381], ["N", 0.3333, 0.5, 0.2381], ["N", 0.5, 0.8333, 0.2381], ["N", 0.5, 0.3333, 0.2381], ["N", 0.6667, 0.6667, 0.2381], ["N", 0.8333, 1.0, 0.2381], ["N", 0.6667, 0.1667, 0.2381], ["N", 0.8333, 0.5, 0.2381], ["N", 0.0, 0.8333, 0.2381], ["N", 1.0, 0.3333, 0.2381], ["H", 0.3333, 1.0, 0.2601], ["H", 0.1667, 0.1667, 0.2601], ["H", 0.3333, 0.5, 0.2601], ["H", 0.5, 0.8333, 0.2601], ["H", 0.6667, 0.6667, 0.2601], ["H", 0.6667, 0.1667, 0.2601], ["H", 0.8333, 0.5, 0.2601], ["H", 0.0, 0.8333, 0.2601], ["H", 1.0, 0.3333, 0.2601], ["O", 0.1228, 0.3497, 0.936], ["Dy", 0.0291, 0.8966, 0.7411], ["Dy", 0.7023, 0.7641, 0.7855], ["O", 0.24, 0.8777, 0.9596], ["Dy", 0.569, 0.4022, 0.924], ["O", 0.992, 0.9972, 0.6491], ["Dy", 0.9077, 0.8376, 0.9127], ["O", 0.4055, 0.4579, 0.741], ["O", 0.1888, 0.0983, 0.7669], ["O", 0.1024, 0.0563, 0.8986], ["O", 0.6536, 0.8702, 0.9606], ["O", 0.0501, 0.0623, 0.7071], ["O", 0.456, 0.1663, 0.9066], ["Al", 0.5078, 0.8072, 0.6628], ["Dy", 0.505, 0.7025, 0.9299], ["O", 0.6203, 0.97, 0.8486], ["O", 0.3337, 0.1737, 0.6478], ["O", 0.7093, 0.8573, 0.9087], ["Dy", 0.021, 0.4133, 0.8399], ["O", 0.483, 0.0141, 0.7975], ["O", 0.5016, 0.7119, 0.8174], ["Dy", 0.3834, 0.8488, 0.8299], ["O", 0.6764, 0.6104, 0.8313], ["Dy", 0.9077, 0.3302, 0.927], ["O", 0.8548, 0.1355, 0.902], ["O", 0.6436, 0.3012, 0.6471], ["O", 0.649, 0.8686, 0.6916], ["O", 0.5807, 0.0139, 0.9207], ["O", 0.9276, 0.8759, 0.7942], ["Dy", 0.7222, 0.4447, 0.8103], ["O", 0.8431, 0.1865, 0.7095], ["O", 0.0259, 0.4664, 0.8875], ["Dy", 0.6505, 0.7857, 0.8614], ["O", 0.4608, 0.2919, 0.8393], ["O", 0.7362, 0.3473, 0.9029], ["O", 0.7713, 0.8066, 0.7364], ["O", 0.3836, 0.7017, 0.6953], ["Dy", 0.3355, 0.5831, 0.7825], ["O", 0.3486, 0.2133, 0.7041], ["Al", 0.7337, 0.0079, 0.9305], ["O", 0.741, 0.6072, 0.9075], ["O", 0.0171, 0.5382, 0.6445], ["Al", 0.9868, 0.6612, 0.6661], ["O", 0.1417, 0.0747, 0.8339], ["O", 0.3739, 0.4184, 0.7965], ["O", 0.9634, 0.6896, 0.7537], ["O", 0.3358, 0.184, 0.9617], ["O", 0.933, 0.5947, 0.832], ["O", 0.8438, 0.6594, 0.6455], ["Dy", 0.719, 0.9878, 0.7336], ["O", 0.7834, 0.0103, 0.7801], ["Dy", 0.9886, 0.3903, 0.7366], ["Dy", 0.3407, 0.1043, 0.8065], ["Dy", 0.3076, 0.1528, 0.8735], ["O", 0.0298, 0.7367, 0.901], ["Dy", 0.4438, 0.4776, 0.8407], ["O", 0.1983, 0.5879, 0.8164], ["Dy", 0.8085, 0.5665, 0.7221], ["O", 0.8208, 0.1508, 0.9585], ["O", 0.1435, 0.8185, 0.6502], ["O", 0.3345, 0.6731, 0.9604], ["O", 0.3213, 0.6891, 0.9048], ["O", 0.6235, 0.2888, 0.9601], ["Dy", 0.9974, 0.1851, 0.6747], ["O", 0.633, 0.3098, 0.7077], ["O", 0.1299, 0.3709, 0.7044], ["O", 0.995, 0.5215, 0.9577], ["Dy", 0.1853, 0.0067, 0.6779], ["Dy", 0.4545, 0.1474, 0.7341], ["O", 0.9898, 0.9782, 0.9565], ["Dy", 0.5178, 0.3537, 0.675], ["Dy", 0.7073, 0.1106, 0.8113], ["Dy", 0.2065, 0.2579, 0.7323], ["O", 0.9608, 0.7693, 0.6951], ["O", 0.6468, 0.576, 0.692], ["Dy", 0.0092, 0.839, 0.8327], ["O", 0.388, 0.0195, 0.8551], ["O", 0.6332, 0.7787, 0.642], ["Dy", 0.8038, 0.8057, 0.6725], ["O", 0.354, 0.676, 0.6428], ["O", 0.1755, 0.3493, 0.8573], ["Dy", 0.9855, 0.1161, 0.8678], ["O", 0.0687, 0.284, 0.7633], ["O", 0.2458, 0.9371, 0.7216], ["O", 0.9304, 0.188, 0.8279], ["O", 0.1876, 0.6096, 0.7537], ["Dy", 0.1797, 0.5344, 0.6711], ["O", 0.7491, 0.2954, 0.8393], ["O", 0.4809, 0.6003, 0.8821], ["Dy", 0.2453, 0.4662, 0.8967], ["Dy", 0.17, 0.1832, 0.9366], ["Dy", 0.6092, 0.1357, 0.879], ["Dy", 0.3415, 0.8058, 0.7297], ["Dy", 0.5425, 0.6591, 0.7187], ["O", 0.5039, 0.7641, 0.7554], ["Dy", 0.1668, 0.6939, 0.9305], ["O", 0.5226, 0.5299, 0.9571], ["O", 0.3447, 0.3293, 0.9055], ["O", 0.1568, 0.352, 0.6463], ["Dy", 0.0596, 0.6386, 0.7878], ["Dy", 0.4517, 0.0728, 0.9451], ["O", 0.5203, 0.9695, 0.6495], ["Al", 0.4862, 0.419, 0.7696], ["O", 0.5388, 0.015, 0.7214], ["O", 0.8811, 0.8815, 0.8642], ["O", 0.9781, 0.542, 0.6986], ["O", 0.1944, 0.8536, 0.8094], ["Dy", 0.8657, 0.5449, 0.8807], ["O", 0.6614, 0.5525, 0.7693], ["O", 0.4996, 0.2688, 0.7747], ["Dy", 0.0201, 0.1137, 0.7941], ["O", 0.8308, 0.167, 0.6469], ["O", 0.8772, 0.4199, 0.78], ["Dy", 0.6731, 0.1576, 0.6772]]}, "definitions": "The barrier for holes is the channel's valence edge less the insulator's, and that for electrons is the insulator's conduction edge less the channel's. By our own rule, the glass's valence edge passes over one filled level for every 20 anions, which in oxides usually puts it 0.2 to 0.7 eV under the highest, and with nitrogen can put it further. Its conduction edge passes over up to as many empty levels that are spread over fewer than ten atoms.", "run_times": ["r²SCAN and HSE06 on the channel's crystal in our DFT code (4 atoms): 11 s on 16 vCPUs (Intel Xeon).", "melt, quench and vibrations of the glass with PET-MAD, 6 runs (100 atoms): 1,409 to 1,731 s each on 4 vCPUs (AMD EPYC).", "r²SCAN relaxation of the glass in our DFT code, 6 runs (100 atoms): 188 to 590 s each on 16 vCPUs (Intel Xeon).", "levels of the glass in our DFT code, once with HSE06 and twice with dielectric-dependent PBE0, 6 runs (100 atoms): 332 to 655 s each on 16 vCPUs (Intel Xeon).", "melt and quench of the insulator on the channel with PET-MAD, 10 runs (282 atoms): 509 to 1,681 s each on 16 vCPUs (AMD EPYC, Intel Xeon).", "r²SCAN relaxation of the stack in our DFT code, 10 runs (372 atoms): 455 to 1,634 s each on 16 vCPUs (Intel Xeon)."]}